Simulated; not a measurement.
{"formula": "AgBiCuF6", "space_group": "C2/c", "property": "effective masses", "method": {"name": "r²SCAN without spin–orbit coupling or phonons, as the bare bands' conductivity masses, averaged over each edge's carriers at 300 K", "program": "The DFT code and BoltzTraP2 26.3.1"}, "notes": ["A carrier's mass is the harmonic mean over directions.", "The distance to the next band is the least at one k-point, among the states within 0.1 eV of the edge.", "Spin–orbit coupling on its heavy atoms can change the masses markedly.", "The moments are held in their order, which a real crystal may have lost at 300 K. Another order, even of nearly the same energy, can halve or double a heavy mass.", "Values are capped at 50 mₑ. A heavier mass is only rough, and the interpolation's noise can make it far too light.", "Coordinates of k are in the reciprocal axes of the conventional cell.", "The remaining notes are on the crystal's structure and ground state.", "r²SCAN can choose the wrong magnetic order, or give one to a crystal that really has none."], "caution": "Some of these results are doubtful; see the notes after them.", "structure": {"cell": {"a": 5.867, "b": 10.082, "c": 9.24, "beta": 90.65}, "sites": [["Ag", "4a", 0, 0, 0], ["Bi", "4e", 0, 0.333, 0.25], ["Cu", "4e", 0, 0.6687, 0.25], ["F", "8f", 0.1366, 0.4955, 0.6344], ["F", "8f", 0.1603, 0.181, 0.6299], ["F", "8f", 0.234, 0.1703, 0.1347]], "relaxed_in": "r²SCAN", "starting_structure": "a calculated one from the Alexandria database"}, "values": {"electron_mass_mₑ": 19, "electron_masses_by_direction_mₑ": {"along a": 6.7, "along b": "over 50", "along c": "over 50"}, "electron_density_of_states_mass_mₑ": 19, "effective_density_of_conduction_states_at_300_K_per_cm3": 2.1e+21, "conduction_bottom_at": "zone-boundary point k = (0.5, 0.5, −0.5)", "distance_to_the_next_conduction_band_of_its_spin_eV": 1.86, "hole_mass_mₑ": 6.7, "hole_masses_by_direction_mₑ": {"along b": 4.2, "at 12° from [10−1]": 6.7, "at 13° from [101]": 17}, "hole_density_of_states_mass_mₑ": 7.7, "effective_density_of_valence_states_at_300_K_per_cm3": 5.4e+20, "valence_top_at": "Γ", "distance_to_the_next_valence_band_of_its_spin_eV": 0.13}, "ground_state": {"method": "r²SCAN", "program": "dft", "energy_above_hull_meV_per_atom": 105, "magnetic_order": "antiferromagnetic"}, "notes_on_the_results": {"notes": ["Electrons, whose edge lies at the zone-boundary point k = (0.5, 0.5, −0.5): 6.69 mₑ along a, 250 along b and 750 along c, with a harmonic mean of 19.4. Their density-of-states mass, with all bands and valleys, is 19.0 mₑ. At the edge's own wavevector, the next band of its spin lies 2.68 eV higher. Among the states within 0.1 eV of the edge, that vertical distance falls to about 1.86 eV.", "HSE06 puts the valence top near k = (0.33, 0, 0.27), so the holes' masses may differ from these.", "The gap of these bands, 1.03 eV, is well under HSE06's, 3.40, but HSE06 can overstate the gaps of such compounds, so either may be the nearer.", "The remaining notes are on the crystal's structure and ground state.", "The crystal's relaxation began in space group P-31c with 18 atoms in the primitive cell, and didn't keep that symmetry.", "Without a U, the gap in r²SCAN of a compound with moments on an open d shell can be several times too narrow."], "on_the_method": {"known_error": "We have no test on magnets or on bands as narrow as its electrons' and holes', whose masses depend strongly on the functional, and whose real carriers often hop as small polarons."}}, "run_times": {"this_property": ["r²SCAN single point with band energies, 5 runs (18 atoms, 144 k-points, spin-polarised): from 23 s (bands at 2 k-points) to 2.1 min (bands at 320 k-points) on 16 vCPUs (AMD EPYC), summing to 6.5 min.", "BoltzTraP2, band interpolation and Boltzmann transport (18 atoms, 8 bands, 276 irreducible k-points): 4 s on 4 vCPUs (AMD EPYC).", "Together these used 1.7 vCPU-hours."]}}